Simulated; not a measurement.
{"formula": "Pd2CuAu", "space_group": "P4/mmm", "property": "optical response and colour of a metal", "method": {"name": "r²SCAN", "program": "dft", "known_error": "In our tests on 21 metals, its reflectance near 633 nm missed the measured one by 4 percentage points in the median, but by 19 to 28 in copper, TiN and AuAl₂, and in an earlier test by 38 in VN."}, "notes": ["The spectrum is that of independent particles, without local fields or spin–orbit coupling. The free electrons' damping isn't calculated, but taken as 0.1 eV. The transitions between bands are smeared by 0.1 eV, and their lifetimes, which would smooth peaks and dips, are left out.", "A reflectance is a flat surface's at normal incidence, and the colour is that of its mirror reflection in daylight. They and ε are means over polarisations. The film is free-standing and has that mean ε, and the sunlight is AM1.5G. The sphere is far smaller than the wavelength, and a value for a range is a mean over photon energy.", "r²SCAN puts the filled d bands of Cu and Au too high, so any transitions from them begin too low, in a true metal by some tenths of an eV.", "The lowest plasmon is taken as the first energy at which ε₁ rises through zero with an ε₂ under 2, or under 5 if that zero is sharp."], "caution": "The crystal's structure or ground state is in some doubt; see the notes after the results.", "structure": {"cell": {"a": 3.876, "c": 3.938}, "sites": [["Pd", "2e", 0, 0.5, 0.5], ["Cu", "1a", 0, 0, 0], ["Au", "1c", 0.5, 0.5, 0]], "relaxed_in": "r²SCAN", "starting_structure": "a calculated one from the Alexandria database"}, "values": {"unscreened_plasma_energy_of_free_electrons_eV": 6.36, "polarisation_of_plasmon_and_onset": "none, as they are those of the mean ε", "lowest_plasmon_eV": null, "interband_onset_eV": null, "reflectance_percent": {"450 nm": 55, "550 nm": 60, "633 nm": 64, "650 nm": 64}, "permittivity_at_633_nm": {"ε1": -9.1, "ε2": 17}, "interband_ε2": {"0.5 eV": 45, "0.75 eV": 34, "1 eV": 28, "1.25 eV": 25, "1.5 eV": 21, "2 eV": 16, "3 eV": 10, "5 eV": 5.0}, "plasmonic_quality_−ε1/ε2_at_633_nm": 0.55, "colour_CIELAB": {"L*": 82, "a*": 1, "b*": 5, "C*": 5}, "sunlight_absorbed_by_an_opaque_piece_percent": 32, "daylight_through_a_10_nm_film_percent": 28, "width_of_hyperbolic_range_eV": 0.0, "absorption_of_a_small_sphere_in_water_um2_per_um3": {"400 to 700 nm": 20, "700 to 1350 nm": 4.6}, "mean_interband_ε2_from_800_to_2500_nm": 29}, "ground_state": {"method": "r²SCAN", "program": "dft", "energy_above_hull_meV_per_atom": 20, "magnetic_order": "none"}, "notes_on_the_results": {"notes": ["The free electrons' plasma energy is 6.36 eV (6.3 across c and 6.4 along c). The mean ε₁ first rises through zero at 7.13 eV, but with an ε₂ of 3.0 that is too damped to count as a plasmon. With such a loss a zero counts only if its width is under a fifth of its energy, and this one's width is more than that energy. The mean ε has no plasmon up to 24 eV.", "The mean ε₂ of the transitions between bands is already over 1 at 0.3 eV, the lowest energy that is looked at, so no onset is given.", "At 633 nm, depending on the polarisation, it reflects 64% across c and 62% along c, a contrast of 2 points.", "The absorption of a small sphere of it in water has no strong, clear peak between 0.5 and 5 eV, but rises to 91 μm² per μm³ by 5 eV. The sphere's plasmon needs ε₁ near −3.5 and a small ε₂.", "From 6.99 eV to 7.24 eV, ε₁ is negative for one polarisation and positive for another. But to count as hyperbolic it has to be larger in size than ε₂ in both, and no such range is 0.05 eV wide. Within that stretch it comes nearest at 7.17 eV, where ε is 0.08 + 3.1i across c and −0.08 + 2.8i along c.", "The remaining notes are on the crystal's structure and ground state.", "Another structure of this formula, one from Alexandria in space group P4/mmm too but with its atoms arranged differently, lies 8 meV per atom below the crystal."]}, "run_times": {"this_property": ["r²SCAN single point with independent-particle optics (4 atoms, 972 k-points, 486-point k-mesh for the optics, 67 bands, k·p interpolation between the k-points): 24 s on 4 vCPUs (AMD EPYC)."]}}